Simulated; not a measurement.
{"formula": "CdPo", "space_group": "F-43m", "property": "relaxed structure and formation energy", "method": {"name": "r²SCAN+rVV10", "program": "our DFT code", "known_error": "On compounds with a large volume per atom in our tests, it missed measured formation enthalpies by 0.06 eV per atom and volumes by 1.7% on average."}, "notes": ["A learned potential took the relaxation's first steps, and DFT finished it. No distortion of lower symmetry was looked for, except any that an order of spins or orbitals brings, so the crystal may be unstable against one.", "The values with spin–orbit coupling rest on a further run, with no atom moved. All the others leave it out. In our tests on six compounds, our DFT code and VASP differed by 0.01 eV per atom on average in the coupling's effect on the formation energy.", "The hull is built from a list of measured and predicted phases of these elements, in the same method. Most of those were relaxed by a learned potential and then loosely by DFT, which in a few left the potential's cell as it was.", "Without spin–orbit coupling, which lowers free atoms of Tl, Pb, Bi and Po, the cohesive energy is too high.", "The density takes Po's mass number as 209.", "Nearly all the compounds of Po from which the hull is built are copies of like elements' compounds, so a missing competing phase is likelier than usual.", "Polonium has no stable isotope, so this crystal is radioactive."], "caution": "Some of these results are doubtful; see the notes after them.", "structure": {"cell": {"a": 6.706}, "sites": [["Cd", "4a", 0, 0, 0], ["Po", "4c", 0.25, 0.25, 0.25]], "relaxed_in": "r²SCAN+rVV10", "before_relaxation": {"source": "a measured one from the Crystallography Open Database", "space_group": "F-43m", "cell": {"a": 6.665}, "sites": [["Cd", "4a", 0, 0, 0], ["Po", "4c", 0.25, 0.25, 0.25]]}}, "values": {"formation_energy_eV_per_atom": -0.304, "energy_above_hull_meV_per_atom": 0, "cohesive_energy_eV_per_atom": 2.19, "band_gap_eV": 0.0, "states_at_fermi_level_per_eV_per_atom": 0.002, "unenhanced_sommerfeld_coefficient_mJ_per_K2_per_mol_of_atoms": 0.006, "density_g_per_cm3": 7.08, "volume_Å3_per_atom": 37.7, "magnetic_order": "none", "formation_energy_with_spin_orbit_eV_per_atom": -0.223, "band_gap_with_spin_orbit_eV": 0.0, "states_at_fermi_level_with_spin_orbit_per_eV_per_atom": 0.0, "dimensions_of_bonding": 3, "is_polar": false, "nearest_neighbours_Å": {"Cd–Po": 2.9}, "neighbours": {"Cd": "4 Po at 2.90 Å [tetrahedron]", "Po": "4 Cd at 2.90 Å [tetrahedron]"}, "lowest_mixture_of_other_formulas": [{"formula": "Cd2Po", "space_group": "P-1", "share_of_atoms": 0.5, "formation_energy_eV_per_atom": -0.093, "structure_is_by_analogy": true}, {"formula": "CdPo2", "space_group": "Pa-3", "share_of_atoms": 0.5, "formation_energy_eV_per_atom": -0.157, "structure_is_by_analogy": true}], "energy_above_that_mixture_meV_per_atom": -179}, "measured": ["Measured at an unlisted temperature: a = 6.665 Å (Witteman et al., Journal of Physical Chemistry 64, 434, 1960; COD 1525466). The relaxed volume is 1.9% larger.", "Measured: density 7.2 g/cm³ (sphalerite).", "Measured: volume 37.01 Å³/atom (diffraction)."], "notes_on_the_results": {"notes": ["The states at the Fermi level are averaged over about 0.1 eV. The mesh of k-points doesn't resolve so few, so they and the Sommerfeld coefficient are only rough.", "The formation energy is relative to hcp Cd and simple cubic Po.", "Another structure of this formula, one built by analogy with a form of CdTe, in space group P6_3mc, lies 5 meV per atom above the crystal, which counts as a tie, and has nearly the same volume.", "The relaxed crystal is itself among the listed phases, and the Materials Project or the COD lists a sample in its space group.", "No lower state came from starting with parallel spins.", "Any gap is under 0.05 eV, as the valence and conduction bands touch or nearly do.", "With spin–orbit coupling it has no gap, as the valence and conduction bands touch. Without it there is none, as they touch.", "Its bands, in r²SCAN+rVV10, touch or overlap only slightly, and that functional can close a real gap."]}, "run_times": {"relaxation_and_ground_state": ["Our DFT code, r²SCAN+rVV10 single point, 4 runs (2 atoms): from 5 s (9×9×9 k-mesh, light settings) to 14 s (9×9×9 k-mesh, spin-polarised, light settings) on 4 vCPUs (Intel Xeon), summing to 38 s.", "Our DFT code, r²SCAN+rVV10 relaxation (2 atoms, 11×11×11 k-mesh, 9 steps): 29 s on 4 vCPUs (AMD EPYC 9R45).", "Our DFT code, r²SCAN+rVV10 relaxation (2 atoms, 14×14×14 k-mesh, 2 steps): 3 s on one H100 GPU.", "Our DFT code, r²SCAN+rVV10 single point with band energies, 3 runs (2 atoms, 9×9×9 k-mesh): from 8 s (bands at 2 k-points) to 27 s (bands at 332 k-points) on 4 vCPUs (Intel Xeon), summing to 53 s.", "Our DFT code, r²SCAN+rVV10 single point with density of states (2 atoms, 12×12×12 k-mesh): 13 s on 4 vCPUs (Intel Xeon).", "Our DFT code, r²SCAN+rVV10+SOC single point with density of states (2 atoms, 12×12×12 k-mesh): 11 s on 16 vCPUs (AMD EPYC).", "Our DFT code, r²SCAN+rVV10+SOC single point with band energies (2 atoms, 12×12×12 k-mesh, bands at 6 k-points): 27 s on 4 vCPUs (AMD EPYC).", "Together these used 14 vCPU-minutes and 3 s of an H100."]}}